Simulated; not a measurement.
{"formula": "Zn", "space_group": "P6_3/mmc", "property": "Seebeck coefficient against doping and temperature", "of": {"carriers": "electrons"}, "method": {"name": "Boltzmann equation at a constant relaxation time, on HSE06's bands with spin–orbit coupling, as our own script fitted them to its levels and r²SCAN's", "program": "The DFT code and BoltzTraP2 26.3.1", "known_error": "In our tests on five undoped semimetals at 300 K, it had the wrong sign in two, and missed the measured coefficients by 8 to 79 μV/K, while it gave another, Fe₂VAl, a false gap of about 1 eV. In later tests with the DFT code on ScAs and WSi₂, whose bands overlap by over 1 eV, it had the right signs, and missed their small coefficients by up to 7 μV/K. Our only test on a doped crystal whose bands overlap by over 0.1 eV in r²SCAN was Cu₃SbSe₄, which is really a semiconductor, and there it missed measured coefficients by up to 370 μV/K."}, "notes": ["Each mass is that of one parabolic band with as many electrons and the same conductivity or Seebeck coefficient. Those are of the electrons alone, and count the undoped crystal's own among them. The Seebeck mass is null where no such band was found.", "The values without an axis are for grains of all orientations side by side.", "While one sign of carrier conducts, the coefficient depends on how the relaxation time changes with energy, and not on its length. The second set of values has scattering in proportion to the density of states, which in doped crystals missed measurements by more, nearly always falling short, and sometimes had the wrong sign. Among undoped semimetals it had the measured sign in CoSi, NbP, NbAs, TaAs and ScAs, but on r²SCAN's bands not in Fe₂VAl.", "Doping only moves the Fermi level in the static crystal's bands, which is crude at 10²¹ per cm³. Phonon drag and polarons are left out, and whether the crystal can be so doped or so heated isn't calculated."], "caution": "Some of these results are doubtful; see the notes after them.", "structure": {"cell": {"a": 2.623, "c": 4.813}, "sites": [["Zn", "2c", "1/3", "2/3", 0.25]], "relaxed_in": "r²SCAN", "starting_structure": "a measured one from the Crystallography Open Database"}, "values": {"seebeck_coefficient_microvolt_per_K": null}, "ground_state": {"method": "r²SCAN", "program": "dft", "energy_above_hull_meV_per_atom": 0, "magnetic_order": "none"}, "notes_on_the_results": {"notes": ["The interpolation misses further points by about 26 meV and puts a band edge 193 meV beyond every calculated level, which is more than our check allows. So the figures are only a guide, and aren't counted as this crystal's values.", "The bands are r²SCAN's, corrected by a fit to HSE06's own levels at 98 k-points. Near the edges the fit misses a point that is left out of it by about 16 meV, on average.", "The bands have an overlap of 5.07 eV, against an overlap of 4.48 eV in r²SCAN with spin–orbit coupling. A narrow gap or an overlap can change much with the method, and these results with it.", "Within 0.3 eV of their bottom, the conduction bands have minima at Γ (one valley).", "BoltzTraP2 interpolated the bands from 611 k-points that symmetry leaves distinct, and misses further points in and around the overlap by about 26 meV.", "If the real crystal has a gap, even HSE06 may leave it too narrow or closed, since the structure was relaxed without one, which can move the bonds that set it.", "The undoped crystal's own electrons and holes change the coefficient by 10 μV/K or more up to 10²¹ per cm³ at 300 K, up to 10²¹ at 600 K and up to 10²¹ at 900 K, and the second set's often at heavier doping and lower temperature too. Those values, of which some even have their sign reversed, hang on the overlap, and on giving electrons and holes the same relaxation time.", "The undoped values hang on the overlap, and the coefficient above all on the assumption that electrons and holes have the same relaxation time. At 300, 600 and 900 K the two sets disagree even in its sign, so the bands alone don't settle it.", "No doping that was calculated gives the coefficient the carriers' own sign, so they have no power factor.", "The remaining notes are on the crystal's structure and ground state.", "Its volume ends 6% smaller than in the measured structure from which it began, which is beyond the usual error."]}, "run_times": {"this_property": ["r²SCAN+SOC single point with band energies, 5 runs (2 atoms, 2,304 k-points): from 9 s (bands at 30 k-points) to 15 s (bands at 285 k-points) on 4 vCPUs (AMD EPYC), summing to 59 s.", "Gaussian-process model of a hybrid's correction to the bands, 4 runs: 1 to 2 s each on 4 vCPUs (AMD EPYC), summing to 6 s.", "HSE06+SOC single point with band energies, 3 runs (2 atoms, 320 k-points, light settings): from 2.7 min (bands at 20 k-points) to 3.6 min (bands at 28 k-points) on 16 vCPUs (AMD EPYC), summing to 9.8 min.", "BoltzTraP2, band interpolation and Boltzmann transport (2 atoms, 4 bands, 611 irreducible k-points): 24 s on 4 vCPUs (AMD EPYC).", "BoltzTraP2, band interpolation and search for valleys (2 atoms, 4 bands, 611 irreducible k-points): 17 s on 4 vCPUs (AMD EPYC).", "Together these used 2.7 vCPU-hours."]}}